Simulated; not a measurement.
{"formula": "Rb4CdBr6", "space_group": "R-3c", "property": "relaxed structure and formation energy", "method": {"name": "r²SCAN+rVV10", "program": "dft", "known_error": "On compounds with a large volume per atom in our tests, it missed measured formation enthalpies by 0.06 eV per atom and volumes by 1.7% on average. Its competing phases and elements may have used one too. Put on one zero, their energies agreed within 0.13 meV per atom in nine of ten, but about one magnetic run in fifty ended in another state."}, "notes": ["A learned potential took the relaxation's first steps, and DFT finished it. No distortion of lower symmetry was looked for, except any that an order of spins or orbitals brings, so the crystal may be unstable against one.", "The hull is built from a list of measured and predicted phases of these elements, in the same method. Most of those were relaxed by a learned potential and then loosely by DFT, which in a few left the potential's cell as it was.", "A label such as Rb1 counts that element's sites, in the structure's order.", "The formation energy is relative to bcc Rb, hcp Cd and solid Br₂.", "Our list of phases has no other structure of this formula, so none was compared.", "The gap of a halide in r²SCAN+rVV10 is typically 25 to 35% too narrow, by our tests."], "values": {"formation_energy_eV_per_atom": -1.759, "energy_above_hull_meV_per_atom": 0, "cohesive_energy_eV_per_atom": 2.99, "band_gap_eV": 3.85, "gap_is_direct": false, "least_direct_gap_eV": 3.89, "density_g_per_cm3": 3.98, "volume_Å3_per_atom": 35.45, "magnetic_order": "none", "dimensions_of_bonding": 3, "is_polar": false, "nearest_neighbours_Å": {"Cd–Br": 2.81, "Rb–Br": 3.34}, "neighbours": {"Rb1": "6 Br at 3.34 Å [distorted RbBr₆ trigonal prism]", "Rb2": "8 Br at 3.45 to 3.59 Å", "Cd": "6 Br at 2.81 Å [CdBr₆ octahedron]", "Br": "1 Cd at 2.81 Å and 5 Rb at 3.34 to 3.59 Å"}, "lowest_mixture_of_other_formulas": [{"formula": "RbBr", "space_group": "Pm-3m", "share_of_atoms": 0.545, "formation_energy_eV_per_atom": -1.985, "structure_is_from": "the Materials Project"}, {"formula": "RbCdBr3", "space_group": "Pnma", "share_of_atoms": 0.455, "formation_energy_eV_per_atom": -1.463, "structure_is_from": "the Materials Project"}], "energy_above_that_mixture_meV_per_atom": -11}, "measured": ["Measured at an unlisted temperature: a = 13.033 Å and c = 16.268 Å (Kristallografiya 37, 815, 1992; COD 1537111). The relaxed volume is 2.2% smaller. In the measured cell, the relaxed fractional coordinates put every atom within 0.03 Å of its measured place.", "The measured enthalpy of formation is −1.81 eV per atom, by solution calorimetry, taken here to be of the form with space group R-3c (Qiao et al., The Journal of Chemical Thermodynamics, 2020). Measured enthalpies take bromine as liquid, and the calculation as solid.", "A measured enthalpy of formation is usually for about 298 K, and from the elements in their standard states. It includes zero-point motion and the heat that the compound and its elements take up from 0 K, which a calculated formation energy leaves out.", "Measured: formation enthalpy -1920 kJ/mol (by solution calorimetry).", "Measured: formation enthalpy -1920 kJ/mol, or -1.81 eV per atom (by solution calorimetry).", "Measured: volume 36.26 Å³/atom (diffraction)."], "structure": {"cell": {"a": 12.919, "c": 16.189}, "sites": [["Rb", "6a", 0, 0, 0.25], ["Rb", "18e", 0.3773, 0, 0.25], ["Cd", "6b", 0, 0, 0], ["Br", "36f", 0.0304, 0.1908, 0.4]], "relaxed_in": "r²SCAN+rVV10", "before_relaxation": {"source": "a measured one from the Crystallography Open Database", "space_group": "R-3c", "cell": {"a": 13.033, "c": 16.268}, "sites": [["Rb", "6a", 0, 0, 0.25], ["Rb", "18e", 0.3759, 0, 0.25], ["Cd", "6b", 0, 0, 0], ["Br", "36f", 0.0302, 0.1887, 0.4008]]}}, "notes_on_the_results": {"notes": ["The RbBr in the mixture lies 3 meV per atom below its usual form, which is in space group Fm-3m (COD 9009737).", "The relaxed crystal is itself among the listed phases, one from the Materials Project, and the Materials Project or the COD lists a sample in its space group.", "No moments survive from a start with parallel spins.", "The band gap is indirect, from the zone-boundary point k = (0, 0.5, 1) to Γ. The least direct gap lies at Γ. Here k is in the reciprocal axes of the conventional cell."]}, "run_times": {"relaxation_and_ground_state": ["The learned potential PET-MAD, first guess at the structure, which DFT may not use (22 atoms): 10 s on 4 vCPUs (AMD EPYC).", "r²SCAN+rVV10 single point (22 atoms, 3×3×3 k-mesh, spin-polarised): 10 s on 16 vCPUs (AMD EPYC).", "r²SCAN+rVV10 relaxation, 2 runs (22 atoms): 10 s (54 k-points, 2 steps) and 11 s (3×3×3 k-mesh, 5 steps) on 16 vCPUs (AMD EPYC).", "r²SCAN+rVV10 single point with band energies, 2 runs (22 atoms, 3×3×3 k-mesh): 7 s (bands at 8 k-points) and 11 s (bands at 25 k-points) on 16 vCPUs (AMD EPYC).", "Together these used 14 vCPU-minutes."]}}